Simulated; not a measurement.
{"formula": "Ti3Te2Se2", "space_group": "C2/m", "property": "plasma frequency and Fermi velocity", "method": {"name": "r²SCAN", "program": "The DFT code and BoltzTraP2 26.3.1", "known_error": "In our tests on 28 metals, its plasma frequencies missed the measured ones by 13% in the median and were mostly too high, most of all in the magnets Fe and FeSn, at 1.7 and 2.6 times the measured."}, "notes": ["BoltzTraP2 interpolated the bands from 352 irreducible k-points. The sums over the Fermi surface are at 300 K, without spin–orbit coupling. The plasma frequency is Drude's, unscreened. All electrons are taken to have one mean free path λ, which isn't calculated. Correlations that make electrons heavier are left out.", "These are the figures of the magnetic order that is given, and can change much with that order.", "The remaining notes are on the crystal's structure and ground state.", "Without a U, r²SCAN can turn an insulating sulfide or selenide with moments into a metal, as r²SCAN did GaV₄S₈ in our tests, though most such metals had no gap in HSE06 either.", "r²SCAN can give a metal moments that are too large, or that the real one lacks, and can choose the wrong order."], "structure": {"cell": {"a": 13.972, "b": 3.782, "c": 6.778, "beta": 117.04}, "sites": [["Ti", "2a", 0, 0, 0], ["Ti", "4i", 0.2538, 0, 0.1929], ["Te", "4i", 0.3666, 0, 0.6886], ["Se", "4i", 0.1168, 0, 0.7886]], "relaxed_in": "r²SCAN", "starting_structure": "a calculated one from the Materials Project"}, "values": {"plasma_frequency_eV": 1.81, "rms_fermi_velocity_1e5_m_per_s": 2.5, "resistivity_times_mean_free_path_1e-16_ohm_m2": 40.4, "lowest_plasma_frequency_eV": 1.2, "highest_plasma_frequency_eV": 2.56, "resistivity_times_mean_free_path_along_best_axis_1e-16_ohm_m2": 22.0, "resistivity_times_mean_free_path_along_worst_axis_1e-16_ohm_m2": 80.4, "spin_polarisation_of_current_percent": -9}, "ground_state": {"method": "r²SCAN", "program": "dft", "energy_above_hull_meV_per_atom": 0, "magnetic_order": "ferrimagnetic"}, "notes_on_the_results": {"notes": ["The plasma frequency is 2.56 eV along b, 1.35 at 4° from the normal to the ab plane and 1.20 at 4° from a, with a root mean square of 1.81.", "The resistivity times λ is 22.0 × 10⁻¹⁶ Ω m² along b, 61.3 at 12° from c and 80.4 at 12° from the normal to the bc plane, with a harmonic mean of 40.4.", "The mean plasma frequency is 1.22 eV for the majority spin and 1.33 eV for the minority spin, which add in squares. In these sums the two spins have 0.18 and 0.28 states per eV and atom, with root-mean-square velocities of 2.68 and 2.37 × 10⁵ m/s. With one relaxation time, the current's spin polarisation is 9%, in favour of the minority spin."]}, "run_times": {"this_property": ["r²SCAN single point with band energies, 3 runs (7 atoms, 768 k-points, spin-polarised): from 28 s (bands at 137 k-points) to 33 s (bands at 352 k-points) on 16 vCPUs (AMD EPYC), summing to 92 s.", "BoltzTraP2, band interpolation and Boltzmann transport, 2 runs (7 atoms, 9 bands): 4 s (137 irreducible k-points) and 4 s (352 irreducible k-points) on 4 vCPUs (AMD EPYC).", "Together these used 25 vCPU-minutes."]}}